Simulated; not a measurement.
{"step": "RuCl2(CO)2* → RuCl2(CO)* + CO*", "covered_by": "N*, 6 in the cell, or 5.9 a nm²", "face": "Ru(0001)", "about": "Part of a network of reactions for the thermal atomic layer deposition of Ru on itself. The slab was cut from the crystal at rev-vdW-DF2's lattice (a = 2.711, c = 4.276 Å), and is 6.4 Å thick, with its lowest 50% of atoms held. In rev-vdW-DF2's tests of this slab with Cl, CO and an adatom, a finer k-mesh than the energies' moved an energy of adsorption by up to 0.01 eV (0.5%), a wider cell (where the site was the same) by 0.01 eV (0.6%), and more held layers by 0.07 eV (3.3%), where the percentages are of those energies' mean size.", "method": "Plane-wave PAW DFT in our DFT code. rev-vdW-DF2 made the structures and vibrations, from starts that learned potentials proposed, and r²SCAN+rVV10, optB88-vdW and RPBE are single points on those structures. optB88-vdW is close kin to rev-vdW-DF2, so their agreement shows little. RPBE has no dispersion, so it binds large fragments too weakly, to the slab and to each other. A star marks what is adsorbed. Energies are electronic, with no zero-point energy unless they say so. PET-MAD ran with D3 dispersion. The slab is Ru64, with its lowest 32 atoms held, in a cell of 1.02 nm² by 25 Å, with a dipole correction. Its k-mesh is 2×2 shifted for structures and 3×3 shifted for energies, which are extrapolated from a Gaussian smearing of 0.2 eV. Each energy had a search for lower electronic states. rev-vdW-DF2's also tested for a magnet, and the other methods have spin only where it found one. In a bond or a structure the slab's atoms are marked (s) and the layer's (l), and z is from the slab's highest atom under the layer alone. Atoms count as bonded within 1.22 times the sum of their covalent radii plus 0.1 Å, and hollows of different stacking aren't told apart. Wavenumbers are with the slab held still, so by the reduced mass the stretch of a bond to one of its atoms is too low, by up to about half where that atom is much the lighter. The layer is held still too, so the stretch of a heavy atom's bond to one of its light atoms can be several times too low. The layer's copies are spectators, and whatever the equation names is added to them. Every structure has that same count, which stay whole on the slab but are arranged anew, and its energy is taken against the layer alone, as its own search arranged it, which needn't be the lowest way. What is added can squeeze the spectators into the rest of a small cell, which can cost more than on a wide face at this coverage. Only a metal atom that is added, bare or in a complex, may bond to spectators, and not if one of its ligands is their like. Any other bond to one counts as another species, and so as another step. Whether such a layer would form, or last at a process's temperature, isn't tested here. Each reactant and product is at its lowest found, in a cell of its own with the whole layer.", "the_layer_alone_in_rev-vdW-DF2": {"copies_by_their_bonds": {"N to 3 Ru": 6}}, "search": "The learned potential PET-MAD began 18 scans and 40 guesses with the bonds half made, tried tops in 64 further arrangements of the spectators, and refined the lowest. DFT tried 3 of its lowest paths, and a lower one may exist. Moves between sites, of the spectators too, are taken to be faster than the step.", "known_errors": ["Against 15 barriers of small molecules on Ru, Rh, Ir and NiAl, derived from measurements (three are those of functionals that match molecular beams, one of them RPBE), the mean absolute error was 0.41 eV (46% of the mean size) in rev-vdW-DF2, 0.50 (55%) in r²SCAN+rVV10, 0.35 (39%) in optB88-vdW and 0.16 (18%) in RPBE. On average rev-vdW-DF2 put the 7 from the gas 0.56 eV (77%) too low, the 5 splittings on the surface 0.29 eV (31%) too low and the 3 recombinations 0.28 eV (22%) too high. In rev-vdW-DF2, 29 differences between them of over 0.2 eV (0.87 on average) were 58% off, and 86% had the right sign. So rev-vdW-DF2 missed our pass mark (0.2 eV and 25%, with differences under 50% off and 85% right in sign). RPBE met it. Trends between faces are barely tested. No measured case had a halogen, a precursor or a large ligand, or was on Mo or a silicide.", "In all 26 whole reactions that were checked against tabulated enthalpies (of metal halides, carbonyls and RuO₄), all four methods put the way from the gaseous precursor to the film too far uphill, by a mean 1.6 to 1.9 eV a molecule (47% to 57% of the mean size). Their spread doesn't show this error, and how it's shared among the steps is unknown.", "That check is of clean faces. Among spectators only two values were checked, water's binding among O on Ru and CO's barrier to burning among O on Rh (with 0.44 of a layer, against the measured 0.5), and the mean absolute error was 0.18 eV (20% of the mean size) in rev-vdW-DF2, 0.33 (37%) in r²SCAN+rVV10, 0.18 (21%) in optB88-vdW and 0.27 (30%) in RPBE. These are too few for a pass.", "A lower arrangement may exist. A fragment that is no step's reactant has seldom had such a start.", "Of 161 random states and tops on covered faces, a search twice as long from another seed found one lower by over 0.1 eV for 29 (18%), by 1.12 eV at most, and only a higher one for 25. It found one for 1 of the 2 that had none.", "In 14 random cases with no spin in the narrower cells, VASP's r²SCAN+rVV10 gave the saddles' heights over their two ends within 0.008 eV of this program's on average (1.0% of their mean size), and 0.04 eV at worst."], "outcome": "The top is a saddle that was converged on DFT's forces, with a negative curvature along its mode. DFT relaxations from its two sides gave the structures before and after it. Those could stop at 0.05 eV/Å, so either may be a shelf and no true minimum.", "top_above_the_reactants_eV": {"covered": {"rev-vdW-DF2": 1.09, "r²SCAN+rVV10": 1.11, "optB88-vdW": 1.21, "RPBE": 1.5, "range": "0.41 eV, 33% of their mean size (0.12 eV without RPBE)"}, "clean": {"rev-vdW-DF2": 0.51, "r²SCAN+rVV10": 0.54, "optB88-vdW": 0.52, "RPBE": 0.52}}, "top_above_the_products_eV": {"covered": {"rev-vdW-DF2": 1.27, "r²SCAN+rVV10": 1.36, "optB88-vdW": 1.33, "RPBE": 1.36, "range": "0.09 eV, 7% of their mean size (0.09 eV without RPBE)"}, "clean": {"rev-vdW-DF2": 0.19, "r²SCAN+rVV10": 0.21, "optB88-vdW": 0.16, "RPBE": 0.26}}, "reaction_energy_eV": {"covered": {"rev-vdW-DF2": -0.18, "r²SCAN+rVV10": -0.25, "optB88-vdW": -0.12, "RPBE": 0.14, "range": "0.39 eV, 226% of their mean size (0.13 eV without RPBE)", "signs": "differ, but only by RPBE's"}, "clean": {"rev-vdW-DF2": 0.32, "r²SCAN+rVV10": 0.33, "optB88-vdW": 0.36, "RPBE": 0.26}}, "rise_of_the_top_from_the_clean_face_eV": {"rev-vdW-DF2": 2.24, "r²SCAN+rVV10": 2.38, "optB88-vdW": 2.21, "RPBE": 2.34, "range": "0.17 eV, 7% of their mean size (0.17 eV without RPBE)", "signs": "agree"}, "rates": {"about": "By transition-state theory, at kT/h over the highest in free energy of the top and the two sides, with no tunnelling, diffusion or count of equivalent paths. Where two fragments meet, a constant is per site, and is to be multiplied by both coverages. The adsorbate's atoms vibrate harmonically on a rigid slab, with imaginary modes and those under 50 cm⁻¹ raised to that, which understates the entropy of what is loosely bound. They leave out the layer's own vibrations and the entropy of its arrangements.", "°C": [200, 300, 400], "forward": {"rev-vdW-DF2_zero_point_change_to_the_top_eV": -0.05, "rev-vdW-DF2_prefactor_over_the_top_at_300_°C_per_s": "1.2e+12", "log10_rate_constant_per_s": {"rev-vdW-DF2": [0.9, 2.9, 4.3], "r²SCAN+rVV10": [0.8, 2.8, 4.2], "optB88-vdW": [-0.3, 1.8, 3.4], "RPBE": [-3.4, -0.7, 1.3], "range": [4.3, 3.6, 3.0], "range_without_RPBE": [1.2, 1.1, 0.9]}}, "backward": {"rev-vdW-DF2_zero_point_change_to_the_top_eV": -0.03, "rev-vdW-DF2_prefactor_over_the_top_at_300_°C_per_s": "1.2e+12", "log10_rate_constant_per_s": {"rev-vdW-DF2": [-1.2, 1.2, 2.8], "r²SCAN+rVV10": [-2.1, 0.4, 2.1], "optB88-vdW": [-1.8, 0.6, 2.3], "RPBE": [-2.1, 0.4, 2.2], "range": [0.9, 0.8, 0.7], "range_without_RPBE": [0.9, 0.8, 0.7]}}}, "in_rev-vdW-DF2": {"apart": {"RuCl2(CO)2*": "Ru to 1 Ru; Cl to 1 Ru (×2); Ru to a spectator's N", "RuCl2(CO)*": "Ru to 3 Ru; Cl to 1 Ru (×2); Ru to a spectator's N", "CO*": "C to 1 Ru"}, "along_the_path": {"before": {"eV_against_the_top_on_the_structures_mesh": -0.11, "parting_Ru1–C2_Å": 2.16, "bonded": "Ru to 1 Ru; C to 1 Ru; Cl to 2 Ru; Cl to 1 Ru; Ru to a spectator's N"}, "top": {"eV_against_the_top_on_the_structures_mesh": 0.0, "parting_Ru1–C2_Å": 2.4, "bonded": "Ru to 1 Ru; C to 2 Ru; Cl to 2 Ru; Cl to 1 Ru; Ru to a spectator's N"}, "after": {"eV_against_the_top_on_the_structures_mesh": -0.25, "parting_Ru1–C2_Å": 3.12, "bonded": "Ru to 1 Ru; C to 3 Ru; Cl to 2 Ru; Cl to 1 Ru; Ru to a spectator's N"}}, "at_the_top": {"bonds_to_the_slab_Å": {"Ru1–Ru(s)": [2.64], "C2–Ru(s)": [1.95, 2.23], "Cl6–Ru(s)": [2.43, 2.65], "Cl7–Ru(s)": [2.43]}, "own_bonds_Å": {"Ru1–C2": 2.4, "Ru1–O3": 2.39, "C2–O3": 1.21, "Ru1–C4": 1.89, "C4–O5": 1.15, "Ru1–Cl6": 2.47, "Ru1–Cl7": 2.38}, "bader_charge_e": -0.41, "bader_charges_e": {"Ru1": 0.94, "C2": 0.61, "O3": -1.06, "C4": 0.94, "O5": -1.08, "Cl6": -0.36, "Cl7": -0.39}, "work_function_eV": {"the_layer_alone": 5.84, "with_it": 5.94}, "wavenumbers_cm-1": "40 50 56 83 93 115 136 183 202 215 232 234 263 283 342 410 442 466 482 1638 1995", "to_the_nearest_spectators_Å": ["Ru1–N(l) 1.94", "C2–N(l) 2.68", "Cl6–N(l) 2.87"], "structure_Å": "Ru1 0.00 0.00 2.41; C2 -0.11 2.24 1.56; O3 -0.08 2.36 2.76; C4 0.15 -0.63 4.19; O5 0.26 -1.11 5.23; Cl6 2.32 0.80 2.16; Cl7 -2.37 -0.16 2.31; Ru(s) 0.08 -0.13 -0.23; Ru(s) -1.20 2.20 -0.05; Ru(s) 1.48 2.11 0.01; Ru(s) 2.83 -0.12 -0.03; Ru(s) -2.58 -0.16 -0.11; N(l) 0.06 -1.51 1.19; N(l) -2.60 3.07 1.03; N(l) 2.84 -1.80 1.04"}}, "doubts": ["Some of these results are doubtful; see the notes after them."], "notes_on_the_results": {"doubts": ["In rev-vdW-DF2 1 of 5 starts of RuCl2(CO)* on the clean face didn't stay as they were. The lowest of those became RuCl(CO)* + Cl*, 0.30 eV below the given state, which may be short-lived.", "On a rigid slab the saddle has no imaginary mode, so its lowest one is left out of the rates."]}, "run_times": ["a search for a fragment's layers with the learned potential PET-MAD (84 atoms): 798 s on 16 vCPUs (AMD EPYC).", "anneals by molecular dynamics, and relaxations with a learned potential, and not DFT (70 atoms): 89 s on one shared H100.", "relaxations with a learned potential, and not DFT (70 atoms): 1 s on one shared H100.", "rev-vdW-DF2 relaxation of a slab in our DFT code, 4 runs (70 atoms): 25 to 33 s each on 16 vCPUs (AMD EPYC).", "rev-vdW-DF2 single point on a slab in our DFT code, with a search for lower electronic states, 4 runs (70 to 77 atoms): 47 to 618 s each on 16 vCPUs (AMD EPYC, Intel Xeon).", "a search for a fragment's poses with the learned potential PET-MAD (71 atoms): 503 s on 16 vCPUs (AMD EPYC).", "a search for a step's saddles with the learned potential PET-MAD, 2 runs (71 to 77 atoms): 1,250 to 1,833 s each on 16 vCPUs (AMD EPYC).", "a search for a fragment's poses among spectators with the learned potential PET-MAD (77 atoms): 211 s on 16 vCPUs (AMD EPYC).", "rev-vdW-DF2 search for a saddle and its ends in our DFT code, with the learned potential PET-MAD choosing the steps (77 atoms): 2,835 s on 16 vCPUs (Intel Xeon).", "r²SCAN+rVV10 single point on a slab in our DFT code, with a search for lower electronic states, 2 runs (70 to 77 atoms): 133 to 313 s each on 16 vCPUs (AMD EPYC).", "optB88-vdW single point on a slab in our DFT code, with a search for lower electronic states, 2 runs (70 to 77 atoms): 61 to 63 s each on 16 vCPUs (AMD EPYC).", "RPBE single point on a slab in our DFT code, with a search for lower electronic states, 2 runs (70 to 77 atoms): 55 to 77 s each on 16 vCPUs (AMD EPYC, Intel Xeon).", "rev-vdW-DF2 force constants of an adsorbate by finite differences in our DFT code, 2 runs (77 atoms): 296 to 452 s each on 16 vCPUs (AMD EPYC)."]}